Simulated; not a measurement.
{"formula": "Li3PO4", "space_group": "Pnma", "property": "elastic stiffness", "method": {"name": "r²SCAN, from the stresses under strains of about 1% with the atoms relaxed, at 0 K", "program": "dft", "known_error": "In our tests of r²SCAN on semiconductors and insulators without moments, the bulk modulus was typically 6% from the measured one (167 crystals), and the shear modulus 4%, mostly too high (57)."}, "notes": ["The constants are the independent ones, in Voigt's notation, with x along a and y in the plane of a and b.", "The first three moduli are a polycrystal's, as Hill's means of Reuss's and Voigt's bounds, and they give the sound speeds and the Debye temperature. The hydrostatic bulk modulus is a single crystal's, in the limit of zero pressure. The minimum conductivity is Cahill's estimate of what vibrations alone would carry in the same solid fully disordered, at high temperature, and isn't the crystal's.", "An elastically stable crystal can still have unstable vibrations.", "The remaining notes are on the crystal's structure and ground state.", "The gap in r²SCAN is typically 20 to 30% too narrow, by our tests."], "structure": {"cell": {"a": 10.444, "b": 6.092, "c": 4.906}, "sites": [["Li", "4c", 0.076, 0.25, 0.2024], ["Li", "8d", 0.1639, 0.5018, 0.8033], ["P", "4c", 0.4118, 0.25, 0.8089], ["O", "4c", 0.051, 0.25, 0.7951], ["O", "4c", 0.4109, 0.25, 0.1241], ["O", "8d", 0.1586, 0.5428, 0.2053]], "relaxed_in": "r²SCAN", "starting_structure": "a measured one from the Crystallography Open Database"}, "values": {"bulk_modulus_GPa": 76.5, "shear_modulus_GPa": 44.0, "young_modulus_GPa": 111, "poisson_ratio": 0.26, "elastically_stable": true, "elastic_constants_GPa": {"C11": 134, "C12": 65.2, "C13": 39.1, "C22": 131, "C23": 47.8, "C33": 124, "C44": 58.0, "C55": 44.5, "C66": 42.8}, "density_g_per_cm3": 2.46, "hydrostatic_bulk_modulus_GPa": 76.2, "bulk_modulus_bounds_GPa": [76.2, 76.9], "shear_modulus_bounds_GPa": [43.2, 44.8], "universal_anisotropy_index": 0.19, "bulk_over_shear_modulus": 1.74, "young_moduli_along_x_y_z_GPa": [99.0, 91.6, 104], "linear_compressibilities_along_x_y_z_per_TPa": [4.14, 3.61, 5.38], "longitudinal_sound_speed_km_per_s": 7.41, "transverse_sound_speed_km_per_s": 4.23, "mean_sound_speed_km_per_s": 4.7, "debye_temperature_K": 654, "minimum_lattice_thermal_conductivity_W_per_m_K": 1.9}, "measured": ["Measured: density 2.45 g/cm³ (orthorhombic (S1_2))."], "ground_state": {"method": "r²SCAN", "program": "dft", "energy_above_hull_meV_per_atom": 0, "magnetic_order": "none"}, "run_times": {"this_property": ["r²SCAN relaxation in a fixed cell for the elastic constants, 7 runs (32 atoms, 72 k-points): from 8 s (2 steps) to 16 s (4 steps) on 16 vCPUs (AMD EPYC), summing to 95 s."]}}